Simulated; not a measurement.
{"formula": "BaNi2V2O8", "space_group": "R-3", "property": "band gap", "method": {"name": "HSE06, without phonons or spin–orbit coupling", "program": "dft", "known_error": "In our tests on 44 magnetic insulators of 3d metals, HSE06 missed the measured gap, mostly an edge of absorption, by 0.7 eV on average, and was usually too wide."}, "notes": ["HSE06's band edges were sought on its k-mesh, at points where the ground state's bands lie at or near their edges, and where its own levels pointed to a narrower gap. So a place that symmetry doesn't fix is usually taken from those bands, and is only rough.", "Excitations within a partly filled d shell can absorb light far below this gap.", "Coordinates of k are in the reciprocal axes of the conventional cell.", "The remaining notes are on the crystal's structure and ground state.", "r²SCAN+U can choose the wrong magnetic order, or give one to a crystal that really has none."], "structure": {"cell": {"a": 5.021, "c": 22.643}, "sites": [["Ba", "3a", 0, 0, 0], ["Ni", "6c", 0, 0, 0.1694], ["V", "6c", 0, 0, 0.425], ["O", "6c", 0, 0, 0.3516], ["O", "18f", 0.0028, 0.3448, 0.781]], "relaxed_in": "r²SCAN+U (U = 2.4 eV on Ni and 1 eV on V)", "starting_structure": "a measured one from the Crystallography Open Database"}, "values": {"band_gap_eV": 4.2, "gap_type": "direct", "valence_top_at": "near k = (0.33, 0.33, 0.16)", "conduction_bottom_at": "near k = (0.33, 0.33, 0.16)", "least_direct_gap_eV": 4.2, "sizes_of_the_largest_moments_within_atomic_spheres_μB": {"Ni": 1.7}}, "measured": ["Measured: ordered moment 1.55 μB (for Ni, at 8 K, by neutron diffraction, on a powder).", "Measured: ordered moment 1.55 μB (for Ni, 8 K, neutron powder diffraction)."], "ground_state": {"method": "r²SCAN+U", "program": "dft", "energy_above_hull_meV_per_atom": 0, "band_gap_eV": 3.15, "magnetic_order": "antiferromagnetic"}, "notes_on_the_results": {"notes": ["The conduction bands are as low at a point near k = (0.65, −0.3, 0.33), to within 0.01 eV."]}, "run_times": {"this_property": ["HSE06 single point with band energies (13 atoms, 32 k-points, bands at 3 k-points, spin-polarised): 53 s on 16 vCPUs (AMD EPYC)."]}}